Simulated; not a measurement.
{"formula": "Zn2As2O7", "space_group": "C2/c", "property": "electric field gradients and quadrupole couplings", "method": {"name": "r²SCAN", "program": "dft", "known_error": "In our tests on 74 crystals, 83 quadrupole couplings of various elements lay typically 10% from the measured ones, and within 25% four times in five, though small ones can be far off."}, "notes": ["The gradients are for atoms at rest. Vzz is the tensor's principal value of largest size. A coupling is the size of eQVzz/h, for the isotope's tabulated quadrupole moment Q (Stone, IAEA, INDC(NDS)-0833, 2021). A site's number counts its element's sites in the structure's order.", "The remaining notes are on the crystal's structure and ground state.", "A crystal with this formula and space group has been made, but this one began from another, predicted structure, and needn't have the same arrangement of atoms.", "The gap in r²SCAN is typically 20 to 30% too narrow, by our tests."], "structure": {"cell": {"a": 7.063, "b": 8.388, "c": 9.681, "beta": 108.44}, "sites": [["Zn", "8f", 0.0351, 0.1848, 0.4834], ["As", "8f", 0.2084, 0.4969, 0.7042], ["O", "4e", 0, 0.565, 0.25], ["O", "8f", 0.1059, 0.0125, 0.6365], ["O", "8f", 0.172, 0.3409, 0.1022], ["O", "8f", 0.2472, 0.3353, 0.6136]], "relaxed_in": "r²SCAN", "starting_structure": "a calculated one from the Alexandria database"}, "values": {"sites": {"Zn": {"Vzz_1e21_V_per_m2": 4.99, "asymmetry": 0.54, "isotope": "67Zn", "quadrupole_coupling_size_MHz": 14.7, "highest_NQR_line_MHz": 4.2}, "As": {"Vzz_1e21_V_per_m2": 12.7, "asymmetry": 0.33, "Vzz_axis": "towards a neighbouring O", "isotope": "75As", "quadrupole_coupling_size_MHz": 95.4, "highest_NQR_line_MHz": 48.6}, "O1": {"Vzz_1e21_V_per_m2": 16.4, "asymmetry": 0.39, "isotope": "17O", "quadrupole_coupling_size_MHz": 10.2, "highest_NQR_line_MHz": 2.97}, "O2": {"Vzz_1e21_V_per_m2": 13.6, "asymmetry": 0.41, "isotope": "17O", "quadrupole_coupling_size_MHz": 8.42, "highest_NQR_line_MHz": 2.45}, "O3": {"Vzz_1e21_V_per_m2": 15.0, "asymmetry": 0.33, "isotope": "17O", "quadrupole_coupling_size_MHz": 9.3, "highest_NQR_line_MHz": 2.73}, "O4": {"Vzz_1e21_V_per_m2": 13.6, "asymmetry": 0.47, "isotope": "17O", "quadrupole_coupling_size_MHz": 8.41, "highest_NQR_line_MHz": 2.42}}}, "ground_state": {"method": "r²SCAN", "program": "dft", "energy_above_hull_meV_per_atom": 1, "magnetic_order": "none"}, "notes_on_the_results": {"notes": ["By Löwdin's projections, As's p orbital along the axis of Vzz holds 0.65 electrons, and the two across it 0.66 each on average. These counts move charge from anions to cations, so they compare only between sites with like neighbours, and to about 0.03 electron. In our tests an imbalance of under 0.2 electron followed the gradient poorly."]}, "run_times": {"this_property": ["r²SCAN single point with electric field gradients (22 atoms, 144 k-points): 9 s on 16 vCPUs (AMD EPYC).", "r²SCAN single point (22 atoms, 144 k-points): 14 s on 16 vCPUs (Intel Xeon).", "Together these used 6.1 vCPU-minutes."]}}